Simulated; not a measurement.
{"formula": "KMnF3", "space_group": "Pm-3m", "property": "relaxed structure and ground state", "method": {"name": "PBE0", "program": "dft", "in_general": "The crystal is relaxed with density functional theory in a plane-wave PAW code, using PBE0, a hybrid functional with a quarter of exact exchange, with spin. DFT starts from a learned potential's guess (PET-MAD or PET-OMat) where that lies near the starting structure, and from the starting structure too where the guess goes far. A few collinear magnetic orders are tried wherever a moment survives, and the relaxation keeps the starting symmetry unless such an order lowers it. All this is at 0 K, for perfectly ordered crystals, without zero-point energy, spin–orbit coupling, a Hubbard U or long-range dispersion forces. Here r²SCAN relaxes each crystal first and searches its magnetic orders. PBE0 then relaxes it again on a coarser k-mesh, and its energy is corrected to the usual mesh by the change that r²SCAN shows between the two. In HSE06, where we tested it, that leaves an error of about 2 meV per atom in an insulator, and up to 20 in a metal. Where both functionals give a crystal no moments and a gap of over 0.15 eV, and r²SCAN shows that the coarser mesh displaces its structure, that is corrected in the same way."}, "structure": {"cell": {"a": 4.208}, "sites": [["K", "1a", 0, 0, 0], ["Mn", "1b", 0.5, 0.5, 0.5], ["F", "3c", 0, 0.5, 0.5]], "relaxed_in": "PBE0", "starting_structure": "a measured one from the Crystallography Open Database", "before_relaxation": {"space_group": "Pm-3m", "cell": {"a": 4.189}, "sites": [["K", "1a", 0, 0, 0], ["Mn", "1b", 0.5, 0.5, 0.5], ["F", "3c", 0, 0.5, 0.5]]}}, "values": {"volume_Å3_per_atom": 14.9, "density_g_per_cm3": 3.37, "formation_energy_eV_per_atom": -2.958, "band_gap_eV": 5.87, "least_direct_gap_eV": 5.96, "magnetic_order": "antiferromagnetic", "net_spin_moment_μB_per_formula_unit": 0.0, "largest_atomic_spin_moment_μB": 4.25}, "measured": ["Measured at 298 K: a = 4.189 Å (Ivanov et al., Acta Crystallographica B, 2004; COD 2102562). The relaxed volume is 1.4% larger."], "notes_on_the_results": {"notes": ["Relaxed KMnF₃: space group Pm-3m, 5 atoms in the primitive cell, 14.90 Å³ per atom, 3.37 g/cm³", "Neighbours: K has 12 F at 2.98 Å [KF₁₂ cuboctahedron]. Mn has 6 F at 2.10 Å [MnF₆ octahedron]. F has 2 Mn at 2.10 Å (180° apart) and 4 K at 2.98 Å. The shortest K–Mn distance is 3.64 Å.", "Formation energy: −2.958 eV per atom, from bcc K (space group Im-3m), antiferromagnetic δ-Mn (space group Im-3m, not its usual form) and F₂ molecules.", "Magnetism: antiferromagnetic, with no net moment. Spins are opposed in all of the Mn–Mn pairs at 4.21 Å and in none at 5.95 Å. The spins form alternating (111) layers, 2.4 Å apart. The pairs that F bridges at over 140° are Mn–F–Mn at 4.21 Å (180°), all opposed. The moments within atomic spheres, whose radii are about 0.4 of each atom's shortest bond and so grow with it, are Mn ±4.25 μB. r²SCAN searched the magnetic orders from four collinear starts, and its best with opposed spins was then relaxed in PBE0, as were parallel spins. In PBE0 it lies 34 meV per Mn below them. In r²SCAN itself, the best order with opposed spins lies 52 meV per Mn below parallel spins.", "r²SCAN had relaxed the crystal to 14.67 Å³ per atom.", "Band gap (PBE0): 5.87 eV, indirect. The least direct gap is 5.96 eV. That is in the zone of the magnetic cell, which is twice as large as the crystal's primitive cell and folds its bands. On this structure r²SCAN's gap is 3.34 eV, and its least direct gap is 3.45 eV."]}, "run_times": {"this_calculation": ["r²SCAN single point, 13 runs (spin-polarised): from 4 s (5 atoms, 128 k-points) to 20 s (10 atoms, 64 k-points, light settings) on 4 vCPUs, summing to 1.9 min.", "r²SCAN relaxation (5 atoms, 128 k-points, spin-polarised, 5 steps): 6 s on 4 vCPUs (AMD EPYC).", "PBE0 single point, 3 runs (spin-polarised): from 10 s (10 atoms, 3×3×3 k-mesh) to 14 s (10 atoms, 4×4×4 k-mesh) on 16 vCPUs, summing to 37 s.", "PBEsol+U single point, 2 runs (spin-polarised): 4 s (10 atoms, 16 k-points) and 4 s (5 atoms, 32 k-points) on 4 vCPUs (AMD EPYC).", "PBE0 single point, 2 runs (spin-polarised): 14 s (5 atoms, 54 k-points) and 67 s (10 atoms, 3×3×3 k-mesh) on 16 vCPUs (Intel Xeon).", "PBE0 relaxation, 2 runs (spin-polarised, 4 steps): 14 s (5 atoms, 54 k-points) and 16 s (10 atoms, 3×3×3 k-mesh) on 16 vCPUs (AMD EPYC).", "r²SCAN single point with band energies, 2 runs (10 atoms, 7×7×7 k-mesh, spin-polarised): 7 s (bands at 12 k-points) and 9 s (bands at 33 k-points) on 4 vCPUs (AMD EPYC).", "Together these used 49 vCPU-minutes."]}}